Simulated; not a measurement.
{"what": "The passage of one Li atom through monolayer h-BN with a single B vacancy.", "series": ["Metals through monolayer h-BN with a single B vacancy (the metal changes)", "Li through monolayer h-BN with a single B vacancy, under biaxial tension (the strain changes)", "Li through openings in monolayer h-BN (the opening changes)"], "method": "Plane-wave PAW DFT in our DFT code, with a smooth cutoff about 510 eV, Gaussian smearing of 0.01 eV, a dipole correction and a search for lower electronic states at each minimum and top. Structures, and every value that names no other method, are from r²SCAN+rVV10 on Γ alone, at its own lattice constant. The values of HSE06+rVV10, rev-vdW-DF2, RPBE are single points at those structures, and not their own minima or saddles. HSE06's rVV10 has our DFT code's own fitted damping. RPBE has no dispersion. The periodic cell is neutral, with one guest, and the sheet free-standing, with no substrate, metal film or field. Energies are static, with no zero-point or thermal terms, and with collinear spin and no spin–orbit coupling.", "search": "The learned potential PET-MAD-S 1.6 proposed the structures: it dropped the atom on up to ten spots of each face (or of one, where they're alike) and put it at 16 random places in the sheet, all within 2.3 Å of the defect's middle, and relaxed 5 ways through, of which 1 had its minima relaxed in DFT. The minima and tops given here were then relaxed in r²SCAN+rVV10, with every atom free and the cell fixed, the tops by a climbing elastic band. The atom was also dropped into the widest channel in r²SCAN+rVV10 itself. The path is the lowest over all those hops, which may be joined through copies by symmetry. Hops that looked far lower than the highest weren't climbed. No path was tried on which the atom stays behind in place of one of the sheet's, so a lower route may exist.", "lab_check": "The barriers are unchecked, as we found no measured one for a metal's passage through a known opening. Against related measurements, mostly on supported sheets or bulk crystals, r²SCAN+rVV10 missed two of our marks. Taking a top under the free atom's energy plus 0.3 eV as passable, it gave 4 of 5 reported outcomes (3 of them inferred with DFT's help), but not the only one that was blocked, Au at bilayer silica. For K on graphene it gave a binding 46% (0.46 eV) stronger, and a height just over 7% lower, than those on graphite, against marks of 25% and 7%. It met our marks on 6 bond lengths in graphene's holes (1.2% off on average; 4 are EXAFS fits of N-doped carbon powders) and on adatoms' sites and magnetism (5 of 6 right, but not Co's site).", "known_errors": "The search can miss a lower path or minimum. A second one, with other random starts and twice the effort, moved 5 of 58 random cases' barriers by over 0.1 eV: one down by 0.4 eV (53%), and four up by 8 to 14%. Another learned potential led DFT to a barrier over 0.1 eV lower in 2 of 27 (by 4 to 5%), and to such a deeper minimum in 1 of 28 (by 7% of its binding). Cells about twice as large moved 10 barriers by 0.05 eV on average (1.5% of their mean, but 45% of the smallest), and their binding energies by up to 7%, though the cases that depend most on the k-mesh weren't among them. In 4 cases VASP, on the same structures, differed by up to 0.02 eV in the barrier (at most 8%) and up to 0.13 eV in the binding energy (29% of that one).", "definitions": "A minimum counts if the guest has pulled none of the sheet's atoms from its place and lies within 3.1 Å of the defect's axis, or else only where no other was found. A landing is the lowest such one that an atom dropped from that side relaxed into, which can lie within the sheet, or at which the proposed paths stopped at over 0.5 Å from the middle on that side, if the way from there has the same top. A barrier is the path's top over that landing, so it leaves out the energy to get away again afterwards. The binding energy is the free atom's and the empty sheet's, less that of the deepest minimum that counts, which needn't lie on the path. A height is over the sheet's middle plane, as that lies about the atom. The solid metal is bcc Li.", "empty_sheet": {"cell": "N36B35", "unstrained_lattice_constant_A": 2.499, "faces_are_alike": true, "widest_straight_channel_radius_to_the_nuclei_A": 1.56, "buckling_A": 0.51, "cell_moment_muB": {"r²SCAN+rVV10": 1.0, "HSE06+rVV10": 1.0, "rev-vdW-DF2": 1.0, "RPBE": 1.0}, "highest_filled_and_lowest_empty_level_from_the_upper_vacuum_eV": {"r²SCAN+rVV10": [-6.07, -4.8], "HSE06+rVV10": [-6.62, -4.47]}, "about": "This is the lowest form that was found from starts near the plain cut. One whose atoms have hopped to other sites could be lower.", "largest_move_as_the_opening_relaxed_A": 0.3}, "free_atom_moment_muB": {"r²SCAN+rVV10": 1.0, "HSE06+rVV10": 1.0, "rev-vdW-DF2": 1.0, "RPBE": 1.0}, "outcome": "In r²SCAN+rVV10 the opening holds the atom 5.0 eV more tightly than the perfect sheet does, so getting away costs more than passing.", "energies": {"barrier_from_above_eV": {"r²SCAN+rVV10": 1.63, "HSE06+rVV10": 1.7, "rev-vdW-DF2": 1.51, "RPBE": 1.45}, "binding_energy_eV": {"r²SCAN+rVV10": 5.16, "HSE06+rVV10": 5.15, "rev-vdW-DF2": 5.23, "RPBE": 4.93}, "top_over_the_free_atom_eV": {"r²SCAN+rVV10": -3.53, "HSE06+rVV10": -3.45, "rev-vdW-DF2": -3.72, "RPBE": -3.48}, "deepest_minimum_over_the_solid_metal_eV": {"r²SCAN+rVV10": -3.54}, "top_over_the_solid_metal_eV": {"r²SCAN+rVV10": -1.91}, "deepest_minimum_over_an_adatom_on_the_perfect_sheet_eV": {"r²SCAN+rVV10": -5.01, "HSE06+rVV10": -5.02, "rev-vdW-DF2": -5.05, "RPBE": -5.0}, "top_over_an_adatom_on_the_perfect_sheet_eV": {"r²SCAN+rVV10": -3.38, "HSE06+rVV10": -3.31, "rev-vdW-DF2": -3.54, "RPBE": -3.55}}, "agreement": {"barrier_from_above": "The 4 functionals span 0.25 eV (15% of r²SCAN+rVV10's value), and agree on the sign.", "binding_energy": "The 4 functionals span 0.30 eV (6% of r²SCAN+rVV10's value), and agree on the sign.", "top_over_the_free_atom": "The 4 functionals span 0.27 eV (8% of r²SCAN+rVV10's value), and agree on the sign."}, "rates": {"about": "log₁₀ of the passages a second of an atom at the upper landing, by Arrhenius's law with an assumed, and not calculated, attempt frequency of 10¹³ per second. It leaves out getting away on the far side, and the atom's leaving by easier ways.", "at_100_C": {"r²SCAN+rVV10": -9.0, "HSE06+rVV10": -10.0, "rev-vdW-DF2": -7.4, "RPBE": -6.6, "spread_in_decades": 3.4}, "at_400_C": {"r²SCAN+rVV10": 0.8, "HSE06+rVV10": 0.3, "rev-vdW-DF2": 1.7, "RPBE": 2.1, "spread_in_decades": 1.9}}, "landing_from_above": {"height_A": 1.39, "nearest_neighbours_A": {"N": [1.95, 1.95, 1.95]}, "guest_hirshfeld_moment_muB": 0.02, "guest_bader_charge_e": 0.9, "largest_move_of_a_sheet_atom_A": 0.72, "cell_moment_muB": {"r²SCAN+rVV10": 2.0, "HSE06+rVV10": 2.0, "rev-vdW-DF2": 2.0, "RPBE": 2.0}, "highest_filled_and_lowest_empty_level_from_the_upper_vacuum_eV": {"r²SCAN+rVV10": [-5.69, -4.1], "HSE06+rVV10": [-6.1, -3.83]}}, "top_of_the_path": {"height_A": 0.0, "nearest_neighbours_A": {"N": [1.77, 1.78, 1.78]}, "guest_hirshfeld_moment_muB": 0.06, "guest_bader_charge_e": 0.86, "largest_move_of_a_sheet_atom_A": 1.08, "cell_moment_muB": {"r²SCAN+rVV10": 2.0, "HSE06+rVV10": 2.0, "rev-vdW-DF2": 2.0, "RPBE": 2.0}, "highest_filled_and_lowest_empty_level_from_the_upper_vacuum_eV": {"r²SCAN+rVV10": [-5.9, -5.32], "HSE06+rVV10": [-6.29, -5.12]}, "energy_of_bending_the_sheet_alone_eV": 0.52}, "path": {"about": "From above to below, in r²SCAN+rVV10. Energies count from the landing from above, and the images' include the smearing's entropy.", "steps": [{"minimum_eV": 0.0, "height_A": 1.39, "nearest_neighbours_A": {"N": [1.95, 1.95, 1.95]}}, {"hop": "climbed", "top_eV": 1.63, "images_height_A": [1.39, 1.32, 1.02, 0.0, -1.25, -1.39], "images_eV": [0.0, 0.09, 0.49, 1.63, 0.19, 0.0], "images_cell_moment_muB": [2.0, 2.0, 2.0, 2.0, 2.0, 2.0]}, {"minimum_eV": 0.0, "height_A": -1.39, "nearest_neighbours_A": {"N": [1.95, 1.95, 1.95]}}], "crosses_this_far_from_the_axis_A": 0.3}, "structures": {"about": "Cartesian positions in Å, from r²SCAN+rVV10, of the guest and of 24 of the sheet's atoms about its way.", "cell": [[14.996, 0.0, 0.0], [-7.498, 12.987, 0.0], [0.0, 0.0, 14.0]], "empty": ["N 1.34 -0.78 0.00", "B -1.26 2.16 0.10", "N 0.02 1.59 0.26", "N -1.25 3.62 0.09", "B 1.22 -2.18 0.00", "N 2.50 -2.89 0.01", "B 2.50 0.03 0.00", "N 3.75 -0.72 -0.01", "B 1.28 2.18 0.10", "N 2.52 1.46 0.01", "B 0.00 4.34 0.08", "N 1.26 3.63 0.08", "B 3.74 -2.16 0.00", "B 3.76 2.18 0.00", "N -3.76 -0.73 -0.09", "B -3.75 -2.17 -0.08", "N -2.51 -2.91 -0.08", "B -2.50 0.01 -0.10", "N -1.37 -0.81 -0.26", "B -3.75 2.16 0.00", "N -2.50 1.44 0.00", "B 0.00 -4.35 0.00", "B -1.25 -2.20 -0.10", "N -0.01 -2.91 -0.02"], "landing_from_above": ["Li 0.00 0.00 1.63", "N 1.35 -0.78 0.46", "B -1.25 2.17 0.18", "N 0.00 1.55 0.46", "N -1.25 3.62 0.05", "B 1.25 -2.17 0.18", "N 2.51 -2.89 0.06", "B 2.50 0.00 0.18", "N 3.76 -0.72 0.05", "B 1.25 2.17 0.18", "N 2.50 1.44 0.10", "B 0.00 4.33 0.02", "N 1.25 3.62 0.05", "B 3.75 -2.17 0.03", "B 3.75 2.16 -0.01", "N -3.76 -0.72 0.06", "B -3.75 -2.17 0.02", "N -2.51 -2.89 0.06", "B -2.50 0.00 0.18", "N -1.35 -0.78 0.46", "B -3.75 2.16 0.00", "N -2.50 1.44 0.10", "B 0.00 -4.33 0.00", "B -1.25 -2.17 0.18", "N 0.00 -2.89 0.11"], "top_of_the_path": ["Li -0.23 0.13 0.00", "N 1.31 -0.75 0.00", "B -1.25 2.20 -0.31", "N -0.01 1.70 -0.81", "N -1.25 3.64 -0.21", "B 1.26 -2.15 0.13", "N 2.51 -2.90 0.08", "B 2.49 -0.01 -0.13", "N 3.76 -0.72 -0.08", "B 1.28 2.21 -0.47", "N 2.50 1.45 -0.30", "B 0.01 4.35 -0.22", "N 1.27 3.65 -0.29", "B 3.75 -2.16 0.00", "B 3.75 2.16 -0.20", "N -3.78 -0.74 0.21", "B -3.76 -2.19 0.22", "N -2.53 -2.92 0.29", "B -2.53 -0.01 0.32", "N -1.48 -0.85 0.82", "B -3.72 2.15 0.00", "N -2.45 1.42 0.00", "B 0.00 -4.33 0.20", "B -1.27 -2.21 0.47", "N 0.00 -2.89 0.30"]}, "run_times": ["relaxation with r²SCAN+rVV10 in our DFT code (2 atoms): 4 s on 8 vCPUs (AMD EPYC).", "starting structures, relaxed by the learned potential PET-MAD-S 1.6 (71 atoms): 75 s on 4 vCPUs (AMD EPYC).", "r²SCAN+rVV10 relaxations in our DFT code, with searches for lower electronic states, 17 runs (71 to 72 atoms): 71 to 332 s each on 16 vCPUs (AMD EPYC).", "a search for resting places and paths, by the learned potential PET-MAD-S 1.6 (72 atoms): 372 s on 8 vCPUs (AMD EPYC).", "r²SCAN+rVV10 climbing elastic band in our DFT code, with a search for lower electronic states at its top (72 atoms): 408 s on 16 vCPUs (AMD EPYC).", "single points in our DFT code, with searches for lower electronic states, by r²SCAN+rVV10, rev-vdW-DF2, RPBE, 4 runs (1 to 72 atoms): 37 to 240 s each on 16 vCPUs (AMD EPYC, Intel Xeon).", "HSE06+rVV10 single point in our DFT code, started from r²SCAN+rVV10's, with searches for lower electronic states, 3 runs (71 to 72 atoms): 24 to 33 s each on one H200.", "single points in our DFT code, with searches for lower electronic states, by r²SCAN+rVV10 (71 atoms): 75 s on 16 vCPUs (AMD EPYC).", "HSE06+rVV10 single point in our DFT code, started from r²SCAN+rVV10's, with searches for lower electronic states (1 atoms): 12 s on one H100.", "r²SCAN+rVV10 relaxation of the solid metal in our DFT code (1 atoms): 8 s on 8 vCPUs (AMD EPYC)."]}